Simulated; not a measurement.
{"formula": "Zn2SnSiN4", "space_group": "I-4", "property": "Bader charges", "method": {"name": "r²SCAN, with Bader's analysis of the density", "program": "our DFT code", "known_error": "In our tests on over 100 crystals, our DFT code's and VASP's mean charges of an element differed by 0.01 e in the median, and by about 0.3 e at most, in perchlorates, where our DFT code's match a calculation with all the electrons."}, "notes": ["A Bader charge is not an oxidation state: in a salt it's usually smaller, and in an alloy it also counts how the atoms share the space.", "Our own script averages the atoms' charges, and gives any maximum of the density on a bond between two like atoms of a non-metal or metalloid to those atoms.", "The values leave out spin–orbit coupling.", "The remaining notes are on the crystal's structure and ground state.", "The gap in r²SCAN is typically 20 to 30% too narrow, by our tests."], "values": {"mean_charges_e": {"Zn": 1.11, "Sn": 2.04, "Si": 3.15, "N": -1.85}, "mean_basin_volumes_Å3": {"Zn": 10.7, "Sn": 13.1, "Si": 3.3, "N": 14.1}}, "structure": {"cell": {"a": 4.589, "c": 8.936}, "sites": [["Zn", "2a", 0, 0, 0], ["Zn", "2c", 0, 0.5, 0.25], ["Sn", "2b", 0, 0, 0.5], ["Si", "2d", 0, 0.5, 0.75], ["N", "8g", 0.2197, 0.2762, 0.8626]], "relaxed_in": "r²SCAN", "starting_structure": "a calculated one from the Open Quantum Materials Database"}, "ground_state": {"method": "r²SCAN", "program": "our DFT code", "energy_above_hull_meV_per_atom": 26, "magnetic_order": "none"}, "run_times": {"this_property": ["Our DFT code, r²SCAN single point with Bader charges (8 atoms, 432 k-points): 18 s on 4 vCPUs (AMD EPYC)."]}}